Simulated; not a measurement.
{"material": "amorphous SiO₂/largely crystalline HfO₂ with an oxide layer of 75% Eu and 25% Ga", "family": "dipole layers between amorphous silica and largely crystalline hafnia", "design": {"dopant": "Ga", "codopant": "Eu", "share": 75}, "added_cations_1e14_per_cm2": {"Eu": 5.44, "Ga": 1.81}, "method": "Learned potentials made this structure. NEP89 quenched the two films, and PET-MAD relaxed them, and then, with every mass set to 25 u, melted the middle of the stack at 5000 K, held it at 3200 K for 4.5 ps, cooled it to 1400 K in 9 ps and then to 100 K, and relaxed it. r²SCAN in VASP at 420 eV (PAW, Γ point, dipole correction) then relaxed it for up to 12 steps, towards 0.12 eV/Å. Atoms tagged 0 stayed where the potentials put them, and those tagged 2 moved as one body. A threshold shift is the vacuum step of a blank, which is the same stack with a layer of HfO₂, less this stack's. The learned potential is poor for open 4f shells, so it melted Y in place of Eu, and only the DFT relaxation tells the two apart. There Eu is trivalent, with its 4f electrons held in the core, so their levels are left out of the gap. Our DFT code has no PAW file of Eu, Gd or Yb with 4f in the core, so VASP calculated these cells. The undoped ones are our DFT code's.", "check_against_measurements": "This method missed its check: for six elements, differences between mean shifts were 0.32 V off, where 0.25 was allowed and predicting no change gives 0.44. That supports a large change's direction, and not its size. The other quantities are unchecked. No measured shift was compared for Eu. No measured shift was compared for Ga.", "limits": "There is no silicon channel, gate metal or fixed charge, and the layer was put at the interface by hand. The potentials have no explicit long-range electrostatics. PET-MAD's energies favour large dipoles more than r²SCAN's do, so it probably exaggerates differences between layers. The slab's free faces can set its gap. The melt's height is fixed by an assumed volume for each oxide, which the added thickness mostly repeats.", "note": "This is one small glass. Its step scatters from glass to glass by 0.6 to 1.2 V, depending on the layer, so only the mean of many is a prediction. A state's shares are of its weight inside VASP's PAW spheres, and another division would give other shares.", "zero_of_the_shifts": "The blank only adds HfO₂ to HfO₂, which should shift nothing, yet its vacuum step lies 0.26 ± 0.05 V from that of the stack with no layer, for an unknown cause. So the zero of these shifts is unsure by about that much, and those from the blank were mostly more negative than the measured ones.", "threshold_shift_of_all_cells_V": {"mean": -0.338, "standard_error": 0.074, "cells": 128, "mean_from_the_stack_with_no_layer": -0.073}, "r2SCAN": {"vacuum_step_hafnia_less_silica_eV": -0.437, "slab_gap_eV": 4.256, "highest_filled_state_shares": {"O": 0.9, "Si": 0.01, "Hf": 0.05, "Eu": 0.04, "Ga": 0.0}, "lowest_empty_state_shares": {"O": 0.42, "Si": 0.19, "Hf": 0.13, "Eu": 0.19, "Ga": 0.08}, "threshold_shift_V": -0.513, "largest_force_left_eV_per_angstrom": 0.544, "dopants": {"Eu": {"effective_coordination_number": 5.71, "oxygen_bond_angstrom": 2.322, "share_of_its_oxygens_on_Si": 0.4, "share_of_its_oxygens_on_Hf": 0.52}, "Ga": {"effective_coordination_number": 3.94, "oxygen_bond_angstrom": 1.862, "share_of_its_oxygens_on_Si": 0.25, "share_of_its_oxygens_on_Hf": 0.38}}, "Si_O_Si_bridges": 44, "oxygens_on_one_Si": 8, "O_O_bonds": 0}, "structure_from_the_learned_potentials": {"cell_angstrom": [10.5, 10.5, 29.0], "elements": "O O O O Si O O Si O O O Si O O Si O O Si O O O O O O O O O O Si O Si O Si O O Si O Si O O O O Si O Si O O Si O O Si Si Si O O Si O O O O O Si Si O Si Si O Si Si Si O O O O O O O O O O Hf Hf Hf Hf Hf O Hf O O Hf Hf O O O O O O O O Hf O O O Hf Hf O Hf O O Hf Hf O Hf O O Hf O O O O O O Hf O O Hf Hf Hf O O Hf Hf Hf O Hf O O O O O O O O O Eu O Eu O O Eu O Eu O O O O O O Eu Ga Ga Eu O O", "tags": "01000010101100001000110010110110011101110110101010101000111111100011011021212121222121112212122222112212122111122221211112211211211122221111122111111111111111111111", "positions_angstrom": [[1.927, 1.31, 7.791], [7.631, 9.3, 12.903], [3.949, 4.829, 6.019], [0.362, 1.265, 5.67], [1.901, 1.433, 6.158], [4.692, 8.739, 5.535], [7.32, 6.182, 12.201], [2.369, 4.428, 6.149], [1.474, 1.22, 12.406], [0.579, 6.617, 7.593], [9.557, 6.824, 12.933], [5.871, 5.437, 11.936], [9.398, 4.539, 7.37], [5.057, 4.369, 8.22], [8.849, 8.543, 6.215], [2.846, 0.21, 5.643], [0.736, 9.255, 12.145], [0.757, 1.27, 8.907], [10.086, 7.746, 5.494], [2.122, 8.178, 6.014], [9.338, 0.603, 12.062], [9.645, 4.557, 11.679], [7.41, 8.107, 5.582], [7.438, 3.297, 8.596], [5.347, 2.446, 9.88], [5.612, 6.641, 6.829], [5.047, 8.072, 9.885], [2.689, 8.297, 10.822], [5.364, 5.053, 6.789], [1.838, 3.654, 11.605], [6.653, 4.115, 14.502], [6.166, 9.104, 7.653], [8.04, 3.655, 7.119], [3.133, 3.013, 13.729], [0.432, 5.104, 9.698], [9.137, 8.229, 9.425], [9.86, 1.13, 8.102], [0.263, 0.223, 12.802], [3.94, 1.566, 11.726], [0.35, 2.536, 9.876], [2.357, 2.89, 5.596], [8.324, 9.404, 10.244], [8.899, 6.128, 11.637], [6.804, 4.389, 6.308], [2.617, 2.343, 12.326], [1.598, 4.3, 7.605], [4.597, 8.92, 12.604], [5.981, 8.136, 6.346], [6.673, 0.753, 11.44], [1.528, 5.65, 5.395], [5.225, 1.142, 10.781], [9.491, 1.085, 6.515], [6.047, 3.723, 9.311], [8.904, 10.156, 6.064], [3.611, 9.394, 7.841], [0.962, 7.053, 6.076], [5.638, 4.472, 13.23], [0.233, 8.334, 9.699], [8.791, 6.785, 10.157], [1.302, 0.092, 9.9], [6.225, 4.731, 10.543], [7.971, 10.238, 11.661], [4.238, 7.992, 11.328], [8.875, 8.168, 7.789], [4.966, 9.235, 8.732], [0.256, 5.11, 8.108], [4.616, 6.456, 11.819], [0.451, 3.89, 10.767], [3.306, 9.262, 6.242], [1.304, 9.121, 10.605], [4.883, 0.03, 9.682], [8.444, 2.309, 6.295], [2.444, 6.53, 23.543], [0.294, 2.668, 18.265], [2.44, 1.281, 23.546], [5.921, 10.499, 19.953], [5.941, 8.97, 23.602], [9.353, 0.466, 19.895], [4.189, 1.32, 21.592], [2.481, 2.502, 19.56], [9.442, 5.159, 22.072], [4.192, 2.574, 23.176], [0.693, 7.822, 23.174], [9.444, 4.242, 18.056], [7.69, 7.823, 23.173], [2.482, 0.063, 19.996], [0.833, 6.707, 19.42], [6.713, 0.66, 17.559], [7.691, 1.323, 21.591], [0.692, 2.572, 23.174], [0.804, 1.146, 19.493], [2.442, 8.971, 23.605], [0.675, 10.34, 17.942], [0.693, 4.044, 21.786], [0.688, 1.322, 21.59], [2.442, 3.722, 23.603], [9.44, 6.527, 23.544], [7.689, 6.572, 21.589], [4.151, 10.15, 17.937], [2.397, 9.492, 17.074], [5.94, 6.529, 23.544], [9.442, 3.718, 23.597], [2.55, 7.749, 18.86], [2.444, 10.409, 22.077], [9.62, 9.072, 17.175], [5.941, 1.28, 23.546], [5.942, 5.159, 22.073], [9.226, 8.084, 15.445], [7.898, 2.98, 18.492], [7.793, 6.88, 19.305], [4.185, 1.237, 19.426], [7.691, 9.296, 21.786], [5.942, 10.409, 22.076], [9.442, 8.967, 23.597], [5.942, 3.721, 23.6], [7.478, 1.252, 19.444], [4.19, 6.57, 21.587], [3.028, 8.836, 15.215], [7.654, 5.486, 17.927], [5.265, 0.604, 14.78], [5.978, 5.356, 19.94], [4.191, 4.044, 21.786], [4.191, 7.821, 23.174], [7.752, 3.0, 14.035], [2.463, 5.338, 19.982], [7.692, 2.574, 23.174], [5.964, 9.285, 17.58], [5.991, 3.996, 18.383], [4.192, 9.294, 21.787], [9.426, 5.443, 19.917], [2.487, 4.006, 18.242], [4.152, 6.633, 19.472], [9.443, 10.409, 22.074], [0.696, 9.295, 21.787], [2.442, 5.158, 22.074], [7.691, 4.045, 21.785], [5.835, 2.562, 19.791], [9.044, 0.377, 16.368], [4.212, 5.203, 18.046], [9.761, 7.84, 19.019], [0.797, 5.303, 18.001], [9.442, 1.277, 23.546], [0.691, 6.57, 21.589], [0.906, 8.193, 16.621], [3.973, 2.128, 15.707], [0.445, 2.963, 14.201], [9.538, 4.586, 14.224], [2.343, 0.81, 16.23], [7.458, 5.476, 14.832], [0.319, 1.692, 16.004], [5.944, 8.646, 15.628], [0.745, 7.957, 14.436], [2.319, 3.616, 16.271], [7.79, 8.521, 17.935], [4.322, 2.659, 17.851], [5.72, 7.765, 18.984], [9.436, 3.714, 16.204], [5.959, 3.394, 15.817], [7.558, 7.641, 14.254], [1.848, 4.129, 14.565], [4.603, 9.397, 14.42], [7.294, 1.288, 15.432], [0.246, 10.389, 14.356], [1.092, 5.748, 14.41]]}, "structure_after_r2SCAN": {"cell_angstrom": [10.5, 10.5, 29.0], "elements": "O O O O Si O O Si O O O Si O O Si O O Si O O O O O O O O O O Si O Si O Si O O Si O Si O O O O Si O Si O O Si O O Si Si Si O O Si O O O O O Si Si O Si Si O Si Si Si O O O O O O O O O O Hf Hf Hf Hf Hf O Hf O O Hf Hf O O O O O O O O Hf O O O Hf Hf O Hf O O Hf Hf O Hf O O Hf O O O O O O Hf O O Hf Hf Hf O O Hf Hf Hf O Hf O O O O O O O O O Eu O Eu O O Eu O Eu O O O O O O Eu Ga Ga Eu O O", "tags": "01000010101100001000110010110110011101110110101010101000111111100011011021212121222121112212122222112212122111122221211112211211211122221111122111111111111111111111", "positions_angstrom": [[1.927, 1.31, 7.791], [7.566, 9.701, 12.977], [3.949, 4.829, 6.019], [0.362, 1.265, 5.67], [1.901, 1.433, 6.158], [4.692, 8.739, 5.535], [7.069, 5.905, 11.868], [2.369, 4.428, 6.149], [1.594, 1.135, 12.19], [0.579, 6.617, 7.593], [9.262, 6.794, 12.64], [5.603, 5.131, 11.832], [9.398, 4.539, 7.37], [5.057, 4.369, 8.22], [8.849, 8.543, 6.215], [2.846, 0.21, 5.643], [0.738, 9.237, 12.04], [0.757, 1.27, 8.907], [10.086, 7.746, 5.494], [2.122, 8.178, 6.014], [9.402, 0.656, 11.767], [9.448, 4.449, 11.461], [7.41, 8.107, 5.582], [7.438, 3.297, 8.596], [5.317, 1.987, 9.191], [5.612, 6.641, 6.829], [5.006, 7.887, 9.687], [2.644, 8.178, 10.69], [5.364, 5.053, 6.789], [1.79, 3.686, 11.494], [6.41, 4.075, 14.49], [6.166, 9.104, 7.653], [8.04, 3.655, 7.119], [3.054, 2.992, 13.561], [0.429, 5.131, 9.688], [9.047, 8.17, 9.41], [9.86, 1.13, 8.102], [0.281, 0.258, 12.597], [3.997, 1.832, 11.426], [0.337, 2.525, 9.84], [2.357, 2.89, 5.596], [8.212, 9.299, 10.281], [8.661, 5.983, 11.391], [6.804, 4.389, 6.308], [2.617, 2.378, 12.132], [1.598, 4.3, 7.605], [4.675, 8.459, 12.484], [5.981, 8.136, 6.346], [6.715, 0.915, 11.209], [1.528, 5.65, 5.395], [5.214, 1.152, 10.58], [9.491, 1.085, 6.515], [5.946, 3.462, 9.191], [8.904, 10.156, 6.064], [3.611, 9.394, 7.841], [0.962, 7.053, 6.076], [5.331, 4.485, 13.287], [0.129, 8.223, 9.727], [8.598, 6.671, 9.929], [1.257, -0.004, 9.792], [5.85, 3.984, 10.722], [7.961, 10.362, 11.548], [4.183, 7.735, 11.11], [8.875, 8.168, 7.789], [4.966, 9.235, 8.732], [0.256, 5.11, 8.108], [4.401, 6.136, 11.435], [0.376, 3.884, 10.709], [3.306, 9.262, 6.242], [1.276, 9.032, 10.508], [4.775, -0.249, 9.952], [8.444, 2.309, 6.295], [2.224, 6.412, 23.141], [0.063, 2.606, 18.028], [2.22, 1.163, 23.144], [5.728, 10.357, 19.515], [5.722, 8.852, 23.199], [9.128, 0.344, 19.506], [3.969, 1.202, 21.189], [2.24, 2.376, 19.262], [9.223, 5.041, 21.669], [3.972, 2.456, 22.774], [0.473, 7.704, 22.771], [9.221, 4.163, 17.771], [7.471, 7.705, 22.771], [2.259, -0.066, 19.603], [0.636, 6.61, 19.034], [6.469, 0.592, 17.125], [7.471, 1.205, 21.189], [0.472, 2.454, 22.772], [0.577, 1.037, 19.149], [2.223, 8.853, 23.203], [0.46, 10.227, 17.613], [0.474, 3.926, 21.383], [0.468, 1.204, 21.187], [2.223, 3.604, 23.201], [9.221, 6.409, 23.141], [7.469, 6.455, 21.186], [3.925, 10.092, 17.574], [2.166, 9.352, 16.834], [5.72, 6.412, 23.141], [9.222, 3.6, 23.194], [2.365, 7.648, 18.504], [2.225, 10.291, 21.674], [9.394, 8.956, 16.919], [5.722, 1.163, 23.144], [5.722, 5.041, 21.67], [8.984, 8.025, 15.149], [7.698, 2.891, 18.146], [7.565, 6.772, 18.971], [3.951, 1.142, 19.085], [7.472, 9.178, 21.383], [5.722, 10.292, 21.674], [9.223, 8.849, 23.195], [5.723, 3.603, 23.198], [7.273, 1.157, 19.017], [3.97, 6.453, 21.184], [2.789, 8.645, 14.958], [7.456, 5.402, 17.592], [4.948, 0.471, 14.236], [5.742, 5.239, 19.556], [3.972, 3.926, 21.384], [3.972, 7.703, 22.771], [7.382, 2.868, 13.951], [2.24, 5.242, 19.607], [7.473, 2.456, 22.772], [5.758, 9.248, 17.412], [5.77, 3.866, 17.98], [3.972, 9.176, 21.385], [9.217, 5.33, 19.561], [2.245, 3.884, 17.949], [3.955, 6.49, 19.093], [9.224, 10.291, 21.672], [0.476, 9.177, 21.385], [2.223, 5.041, 21.671], [7.472, 3.928, 21.382], [5.642, 2.411, 19.39], [8.836, 0.223, 16.134], [3.963, 5.086, 17.682], [9.538, 7.716, 18.724], [0.583, 5.211, 17.652], [9.222, 1.159, 23.144], [0.471, 6.452, 21.187], [0.672, 8.04, 16.396], [3.825, 1.951, 15.481], [0.26, 2.838, 13.814], [9.313, 4.492, 13.961], [2.148, 0.644, 15.932], [7.292, 5.425, 14.641], [0.114, 1.613, 15.76], [5.782, 8.672, 15.408], [0.573, 7.854, 14.174], [2.028, 3.43, 16.006], [7.571, 8.436, 17.659], [4.025, 2.579, 17.61], [5.51, 7.65, 18.698], [9.342, 3.66, 15.924], [5.679, 3.557, 15.845], [7.28, 7.58, 13.96], [1.646, 4.008, 14.309], [4.363, 9.211, 14.2], [7.163, 0.742, 14.764], [0.077, 10.421, 14.122], [0.897, 5.628, 14.098]]}, "run_times": ["melt and quench of 2 cells with the learned potential PET-MAD, 64 runs (164 atoms): 2,820 to 4,438 s each on 4 vCPUs (AMD EPYC, Intel Xeon).", "r²SCAN relaxation in VASP, 128 runs (164 atoms): 998 to 4,667 s each on 16 vCPUs (AMD EPYC, Intel Xeon).", "HSE06 single point in VASP, 4 runs (164 atoms): 1,735 to 1,908 s each on 16 vCPUs (AMD EPYC, Intel Xeon)."]}